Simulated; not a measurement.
{"formula": "Ba3Si2As4", "space_group": "C2/c", "property": "doping limits", "method": {"name": "r²SCAN+rVV10 supercells of the charged native defects, at one k-point, corrected for their size, and set against HSE06's band edges", "program": "VASP 6.6.1, with our DFT code for the band edges and the permittivity, and pydefect 0.10.1 for the correction", "known_error": "Where two crystals' limits differed by 0.75 eV or more, the one with the lower value had reached the higher measured carrier density in 26 of 26 p-type pairs, mostly against three oxides, and 36 of 47 n-type ones, and in wide gaps the limits can be too hopeful by 0.7 eV or more."}, "notes": ["A limit is the Fermi level at which the first of these native defects costs nothing, and says nothing of whether a dopant dissolves or is shallow."], "caution": "The crystal's structure or ground state is in some doubt; see the notes after the results.", "values": {"host_band_gap_eV": 1.32, "p_type_limit_above_valence_band_eV": null, "n_type_limit_below_conduction_band_eV": -0.46, "growth_for_these_limits": "the best for each doping"}, "structure": {"cell": {"a": 9.566, "b": 17.481, "c": 7.718, "beta": 122.58}, "sites": [["Ba", "4e", 0, 0.0565, 0.25], ["Ba", "4e", 0, 0.5659, 0.25], ["Ba", "4e", 0, 0.8097, 0.25], ["Si", "8f", 0.148, 0.3186, 0.3435], ["As", "8f", 0.2394, 0.4276, 0.2545], ["As", "8f", 0.2455, 0.198, 0.2945]], "relaxed_in": "r²SCAN+rVV10", "starting_structure": "a measured one from the Crystallography Open Database"}, "ground_state": {"method": "r²SCAN+rVV10", "program": "our DFT code", "energy_above_hull_meV_per_atom": 0, "magnetic_order": "none"}, "notes_on_the_results": {"notes": ["The limits are from vacancies of Ba, Si and As; interstitial Ba, Si and As; the antisites Ba on Si, Ba on As, Si on Ba, Si on As, As on Ba and As on Si. Net charges are in brackets, with any spin. The elements' usual charges are no guide here, so each is taken with its electrons paired at growing charges of both signs, up to one that is too great for it, and beyond 4 only as far as its ions' full charges lead. One that involves only Ba keeps its usual charge, though. Unpaired electrons are tried where one of those states has a level for them. A listed state needn't be the defect's stable one anywhere in the gap, and at a high charge may include carriers that the host traps beside it. A defect that rebuilds its bonds in a way that wasn't calculated may cost less, which would make a limit too hopeful. The supercell has 54 atoms, and its images lie 10.9 Å apart. There, at one mean-value k-point, away from Γ, VASP relaxed 212 defect structures with PBEsol, and then, with r²SCAN+rVV10, each defect's best at each charge that it held. A relaxation stops, often at its first step in the second functional, once it is predicted to gain under 4 meV more in the first or 8 meV in the second, and that gain is counted. One that runs out of steps may have up to 50 meV left. The size correction (after Kumagai and Oba) uses a static permittivity of 16 to 21 by axis.", "Aligned by the mean electrostatic potential, HSE06's valence-band top lies 0.21 eV below r²SCAN+rVV10's, and its conduction-band bottom 0.15 eV above r²SCAN+rVV10's, whose gap is 0.97 eV with the supercell's settings. The chemical potentials are bounded by the crystal's competing phases, calculated in our DFT code with r²SCAN+rVV10 at 0 K. Any lower form of its own formula is ignored.", "p-type limit: not settled, since the whole cell rearranged around one form of Si on Ba (4+), which might pin first. The structures that did settle put it at −0.12 eV or more, counted from the valence-band top into the gap. Only with the Fermi level at that value would interstitial Si (4+) and As on Si (+) cost nothing. This is with chemical potentials, counted from the elements at 0 K, of −2.31 eV for Ba, −0.14 eV for Si and −0.45 eV for As, in equilibrium with solid Ba₂SiAs₂ (structure by analogy). The limit depends on how stable solid Ba₂SiAs₂ really is, for which only a predicted structure was used.", "In that growth, with the Fermi level at the valence-band top, the formation energies, in the order in which the donors would pin it, are 0.46 eV for interstitial Si (4+), 0.12 eV for As on Si (+), 0.56 eV for the As vacancy (3+), 0.38 eV for the Si vacancy (2+), 0.99 eV for Ba on As (5+), 0.99 eV for Si on Ba (4+), 0.79 eV for interstitial Si (3+, spin 1/2), 1.48 eV for Si on As (5+), 0.99 eV for interstitial As (3+), 1.37 eV for Ba on As (4+, spin 1/2), 1.42 eV for interstitial As (4+, spin 1/2), 0.72 eV for Si on Ba (2+), 0.92 eV for the As vacancy (2+, spin 1/2), 1.38 eV for Si on As (3+), 1.41 eV for Si on Ba (3+, spin 1/2), 1.91 eV for Si on As (4+, spin 1/2), 1.93 eV for Ba on Si (4+), 1.57 eV for Ba on Si (3+, spin 1/2), 1.11 eV for interstitial Si (2+), 1.68 eV for Ba on As (3+), 1.14 eV for interstitial As (2+, spin 1/2), 2.32 eV for the Si vacancy (4+), 1.37 eV for Ba on Si (2+), 1.76 eV for Si on As (2+, spin 1/2), 1.03 eV for As on Ba (+), 1.09 eV for the As vacancy (+), 2.52 eV for interstitial Ba (2+), 2.77 eV for Ba on As (2+, spin 1/2), 1.41 eV for interstitial As (+), 1.45 eV for Si on Ba (+, spin 1/2), 1.52 eV for the Si vacancy (+, spin 1/2), 1.60 eV for Si on As (+), 1.90 eV for interstitial Si (+, spin 1/2), 3.57 eV for Ba on As (+) and 3.85 eV for interstitial Ba (+, spin 1/2). Where a defect costs more at a greater charge, by these energies it never takes that charge with the Fermi level in the gap. Interstitial Si (4+) has 4 As at 2.35 to 2.47 Å and 2 Si at 2.75 to 2.83 Å, and one Si atom has moved 1.1 Å away from it.", "n-type limit: −0.46 eV, counted from the conduction-band bottom into the gap, and so inside the band. Only with the Fermi level there would the Ba vacancy (2−) cost nothing. This is in the growth that favours n-type doping most, with chemical potentials, counted from the elements at 0 K, of −2.31 eV for Ba, 0.00 eV for Si and −0.52 eV for As, in equilibrium with elemental Si and solid Ba₂SiAs₂ (structure by analogy). The limit depends on how stable solid Ba₂SiAs₂ really is, for which only a predicted structure was used.", "In that growth, with the Fermi level at the conduction-band bottom, the formation energies, in the order in which the acceptors would pin it, are 0.92 eV for the Ba vacancy (2−), 2.72 eV for the Si vacancy (4−), 2.47 eV for the Si vacancy (3−, spin 1/2), 2.49 eV for As on Ba (3−), 1.99 eV for As on Ba (2−, spin 1/2), 2.03 eV for Ba on Si (2−), 1.06 eV for Si on As (−), 1.13 eV for interstitial As (−), 2.34 eV for the Si vacancy (2−), 1.21 eV for As on Si (−), 2.50 eV for interstitial Si (2−), 3.07 eV for Si on Ba (2−), 1.79 eV for the Ba vacancy (−, spin 1/2), 1.99 eV for As on Ba (−), 2.12 eV for Ba on Si (−, spin 1/2), 2.20 eV for the As vacancy (−), 2.39 eV for interstitial Si (−, spin 1/2), 2.53 eV for Si on Ba (−, spin 1/2) and 2.74 eV for the Si vacancy (−, spin 1/2). Where a defect costs more at a greater charge, by these energies it never takes that charge with the Fermi level in the gap. Around the Ba vacancy (2−), its 6 nearest As (at first 3.26 to 3.38 Å away) move about 0.05 Å outwards, and its 2 nearest Si (at first 3.82 Å away) move about 0.05 Å inwards.", "The Si vacancy (5+), the Si vacancy (3+), Si on As (7+), Si on As (6+), As on Ba (3+), As on Ba (2+), As on Si (3+) and As on Si (2+) are left out, since each doesn't hold that charge here, and takes electrons from the valence band or from distant atoms. The As vacancy (3−), the As vacancy (2−), interstitial Si (4−), interstitial Si (3−), interstitial As (3−), interstitial As (2−), Ba on Si (4−), Ba on Si (3−), Ba on As (−), Si on Ba (4−), Si on Ba (3−), Si on As (3−), Si on As (2−), As on Ba (5−), As on Ba (4−), As on Si (3−) and As on Si (2−) are left out, since each doesn't hold that charge here, and gives electrons to the conduction band or to distant atoms. Whether a defect holds a charge was tested only in PBEsol or r²SCAN, so a state that is left out might be held with the Fermi level between r²SCAN's band edge and HSE06's. The n-type limit lies beyond r²SCAN's own band edge, so such a state could pin the Fermi level sooner. A hole or an electron in a wide orbital that is made of a band's own states is taken to move with that band's edge from r²SCAN to HSE06. The formation energies above include that change, which is 0.15 eV for the Si vacancy (+, spin 1/2), 0.15 eV for interstitial Ba (+, spin 1/2), 0.21 eV for interstitial As (4+, spin 1/2), 0.42 eV for Ba on Si (4+), 0.21 eV for Ba on Si (3+, spin 1/2), 0.15 eV for Ba on As (2+, spin 1/2), 0.21 eV for Si on As (2+, spin 1/2), 0.30 eV for Si on Ba (2−) and 0.30 eV for As on Ba (3−).", "The remaining notes are on the crystal's structure and ground state.", "At its size, the gap in r²SCAN+rVV10 is typically 20 to 40% too narrow, by our tests, and can be under half the real one."]}, "run_times": {"this_property": ["Our DFT code, r²SCAN single point (18 atoms, 3×3×3 k-mesh): 14 s on 4 vCPUs (AMD EPYC).", "Our DFT code, r²SCAN single point (18 atoms, 80 k-points): 10 s on 16 vCPUs (AMD EPYC).", "Our DFT code, r²SCAN single point with band energies, 4 runs (18 atoms, 3×3×3 k-mesh): from 8 s (bands at 15 k-points) to 19 s (bands at 71 k-points) on 16 vCPUs (AMD EPYC), summing to 46 s.", "Our DFT code, r²SCAN single point with band energies (18 atoms, 36 k-points, bands at 4 k-points): 11 s on 4 vCPUs (AMD EPYC 9R45).", "Our DFT code, HSE06 single point with band energies (18 atoms, 36 k-points, bands at 4 k-points): 2.5 min on 32 vCPUs (AMD EPYC).", "Our DFT code, r²SCAN DFPT Γ-point phonons, permittivity and Born charges with their ground state (18 atoms, 48 k-points, further k-points of its own for the field's response): 9 s on one H100 GPU.", "pydefect, finite-size charge corrections, 269 runs: 2 to 4 s each on 4 vCPUs (AMD EPYC), summing to 10 min.", "Its runs, timed or not, include those on the perfect crystal, and any on an element, but not those behind its hull of competing phases."]}}